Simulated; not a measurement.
{"formula": "LaPO4", "space_group": "P2_1/c", "property": "the electronic and static permittivities, Born charges and optical vibrations at Γ", "method": {"name": "the dielectric response, starting from the crystal as relaxed in B3LYP", "program": "our DFT code", "run_in": "B3LYP", "as_run": ["Our DFT code calculated the response to a field and the vibrations at Γ by perturbation theory in B3LYP, for the relaxed crystal. The force constants come from a coarser k-mesh than usual, and are corrected by the change that r²SCAN shows between the two."], "by_quantity": ["birefringence: B3LYP, of the electrons alone, at long wavelengths; in size", "refractive index: B3LYP, of the electrons alone, at long wavelengths"], "in_general": "Perturbation theory gives the electronic permittivity and, except in most magnets, the Born charges. Where it can't take the ground state's functional, another stands in. Harmonic vibrations give the ions' part. Against measurements, r²SCAN's electronic permittivity was typically 5% off (HSE06's 2%), at worst 31% high or 66% low, and the top frequency 3%. Across 120 crystals, r²SCAN's static permittivity was typically 4% off below 20, and 21% above. Our DFT code gives the electrons' response and force constants. A repeat uses VASP. Our own scripts take slopes where runs give only forces or Berry phases, impose symmetry and sum rules, find the modes, and apply Gonze and Lee's formulas."}, "notes": ["Our DFT code calculated the response to a field and the vibrations at Γ by perturbation theory in B3LYP, for the relaxed crystal. The force constants come from a coarser k-mesh than usual, and are corrected by the change that r²SCAN shows between the two."], "values": {"electronic_permittivity": 3.13, "static_permittivity": 12.2, "refractive_index": 1.77, "birefringence": 0.059, "lowest_optical_vibration_at_Γ_in_cm⁻¹": 84, "highest_vibration_at_Γ_without_the_longitudinal_shift_in_cm⁻¹": 1079, "highest_vibration_at_Γ_with_the_longitudinal_shift_in_cm⁻¹": 1158}, "structure": {"cell": {"a": 6.574, "b": 7.162, "c": 8.344, "beta": 125.98}, "sites": [["La", "4e", 0.1883, 0.1582, 0.2853], ["P", "4e", 0.3055, 0.6608, 0.196], ["O", "4e", 0.1182, 0.6732, 0.6193], ["O", "4e", 0.1914, 0.5072, 0.2496], ["O", "4e", 0.3324, 0.6017, 0.0316], ["O", "4e", 0.4255, 0.212, 0.13]], "relaxed_in": "B3LYP", "starting_structure": "a measured one from the Crystallography Open Database"}, "notes_on_the_results": {"notes": ["Electronic permittivity ε∞, with the ions held: 3.06 along b, and from 3.06 to 3.27 in the plane of a and c, with a mean of 3.13. Well below the gap and above the vibrations, the mean gives a refractive index of 1.770, and the birefringence is 0.059.", "Born charges in e, as means over directions: La +4.17, P +3.61 (principal values +3.29, +3.41 and +4.14), O1 −1.96 (principal values −2.58, −1.75 and −1.55), O2 −1.95 (principal values −2.86, −1.93 and −1.07), O3 −1.95 (principal values −2.77, −1.86 and −1.23), O4 −1.92 (principal values −2.76, −1.95 and −1.05).", "Static permittivity, with the ions free and the cell held: 11.5 along b, and from 11.9 to 13.2 in the plane of a and c, with a mean of 12.2. Of the 9.05 that the ions add to the mean, 1.88 comes from the vibration at 190 cm⁻¹ (kinetic energy 48% O and 45% La), 1.33 from that at 149 cm⁻¹ (65% O, 24% La and 11% P) and 1.20 from that at 165 cm⁻¹ (71% O and 20% La). The lowest vibration that adds 0.1 or more is at 90 cm⁻¹ (83% La and 13% O), and adds 0.16. The polar vibrations' mean frequency, weighted by what each adds and taken over inverse squares, is 167 cm⁻¹.", "Optical vibrations at Γ, without the longitudinal shift, run from 84 to 1079 cm⁻¹, and number 69. The lowest one's kinetic energy is 83% La and 12% O, and the highest one's 57% O and 43% P. With the field that a long polar wave brings, the highest frequency in any direction is 1158 cm⁻¹."]}, "run_times": {"this_calculation": ["Our DFT code, B3LYP DFPT Γ-point phonons with their ground state (24 atoms, 12 k-points): 24 min on 16 vCPUs (AMD EPYC).", "Our DFT code, r²SCAN DFPT Γ-point phonons with their ground state, 2 runs (24 atoms): 3.6 min (12 k-points) and 6.2 min (36 k-points) on 16 vCPUs (AMD EPYC).", "Our DFT code, B3LYP single point (24 atoms, 8 k-points): 78 s on 16 vCPUs (AMD EPYC).", "Our DFT code, B3LYP DFPT permittivity and Born charges with their ground state (24 atoms, 8 k-points): 3.1 min on 16 vCPUs (Intel Xeon).", "Together these used 10 vCPU-hours."]}}